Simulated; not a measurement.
{"formula": "TiCuAuZn", "space_group": "F-43m", "property": "Bader charges", "method": {"name": "r²SCAN, with Bader's analysis of the density", "program": "our DFT code", "known_error": "In our tests on over 100 crystals, our DFT code's and VASP's mean charges of an element differed by 0.01 e in the median, and by about 0.3 e at most, in perchlorates, where our DFT code's match a calculation with all the electrons."}, "notes": ["A Bader charge is not an oxidation state: in a salt it's usually smaller, and in an alloy it also counts how the atoms share the space.", "Our own script averages the atoms' charges, and gives any maximum of the density on a bond between two like atoms of a non-metal or metalloid to those atoms.", "Electrons between the atoms, as in an electride, count as an atom's unless the density has a maximum there.", "The values leave out spin–orbit coupling."], "structure": {"cell": {"a": 6.175}, "sites": [["Ti", "4a", 0, 0, 0], ["Cu", "4c", 0.25, 0.25, 0.25], ["Au", "4d", 0.75, 0.75, 0.75], ["Zn", "4b", 0.5, 0.5, 0.5]], "relaxed_in": "r²SCAN", "starting_structure": "a calculated one from the Alexandria database"}, "values": {"mean_charges_e": {"Ti": 1.48, "Cu": -0.36, "Au": -1.36, "Zn": 0.24}, "mean_basin_volumes_Å3": {"Ti": 10.0, "Cu": 14.4, "Au": 21.9, "Zn": 12.6}}, "ground_state": {"method": "r²SCAN", "program": "our DFT code", "energy_above_hull_meV_per_atom": 28, "magnetic_order": "none"}, "run_times": {"this_property": ["Our DFT code, r²SCAN single point with Bader charges (4 atoms, 15×15×15 k-mesh): 16 s on 4 vCPUs (AMD EPYC)."]}}